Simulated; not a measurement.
{"formula": "Th4P3N2", "space_group": "C2/m", "property": "plasma frequency and Fermi velocity", "method": {"name": "r²SCAN", "program": "The DFT code and BoltzTraP2 26.3.1", "known_error": "In our tests on 28 metals, its plasma frequencies missed the measured ones by 13% in the median and were mostly too high, most of all in the magnets Fe and FeSn, at 1.7 and 2.6 times the measured."}, "notes": ["BoltzTraP2 interpolated the bands from 295 irreducible k-points. The sums over the Fermi surface are at 300 K, without spin–orbit coupling. The plasma frequency is Drude's, unscreened. All electrons are taken to have one mean free path λ, which isn't calculated. Correlations that make electrons heavier are left out."], "values": {"plasma_frequency_eV": 2.16, "rms_fermi_velocity_1e5_m_per_s": 3.55, "resistivity_times_mean_free_path_1e-16_ohm_m2": 39.9, "lowest_plasma_frequency_eV": 1.32, "highest_plasma_frequency_eV": 2.94, "resistivity_times_mean_free_path_along_best_axis_1e-16_ohm_m2": 23.3, "resistivity_times_mean_free_path_along_worst_axis_1e-16_ohm_m2": 90.4}, "structure": {"cell": {"a": 13.144, "b": 4.027, "c": 9.195, "beta": 124.43}, "sites": [["Th", "4i", 0.1021, 0, 0.3928], ["Th", "4i", 0.3146, 0, 0.8856], ["P", "2a", 0, 0, 0], ["P", "4i", 0.3825, 0, 0.2744], ["N", "4i", 0.3124, 0, 0.6368]], "relaxed_in": "r²SCAN", "starting_structure": "a calculated one from the Alexandria database"}, "ground_state": {"method": "r²SCAN", "program": "dft", "energy_above_hull_meV_per_atom": 56, "magnetic_order": "none"}, "notes_on_the_results": {"notes": ["The plasma frequency is 2.94 eV along b, 1.89 at 4° from [10−1] and 1.32 at 20° from [101], with a root mean square of 2.16. On their own k-mesh, these sums have 0.32 states per eV and atom at the Fermi level.", "The resistivity times λ is 23.3 × 10⁻¹⁶ Ω m² along b, 47.1 at 11° from [10−1] and 90.4 at 12° from [101], with a harmonic mean of 39.9."]}, "run_times": {"this_property": ["r²SCAN single point with band energies, 3 runs (9 atoms, 240 k-points): from 6 s (bands at 111 k-points) to 20 s (bands at 320 k-points) on 16 vCPUs, summing to 44 s.", "BoltzTraP2, band interpolation and Boltzmann transport, 2 runs (9 atoms, 2 bands): 3 s (295 irreducible k-points) and 4 s (111 irreducible k-points) on 4 vCPUs (Intel Xeon).", "Together these used 12 vCPU-minutes."]}}